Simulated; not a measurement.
{"formula": "TaFeP", "space_group": "Pnma", "property": "Seebeck coefficient against doping and temperature", "of": {"carriers": "holes"}, "method": {"name": "Boltzmann equation at a constant relaxation time, on HSE06's bands with spin–orbit coupling, as our own script fitted them to its levels and r²SCAN's", "program": "The DFT code and BoltzTraP2 26.3.1", "known_error": "In our tests on five undoped semimetals at 300 K, it had the wrong sign in two, and missed the measured coefficients by 8 to 79 μV/K, while it gave another, Fe₂VAl, a false gap of about 1 eV. In later tests with the DFT code on ScAs and WSi₂, whose bands overlap by over 1 eV, it had the right signs, and missed their small coefficients by up to 7 μV/K. Our only test on a doped crystal whose bands overlap by over 0.1 eV in r²SCAN was Cu₃SbSe₄, which is really a semiconductor, and there it missed measured coefficients by up to 370 μV/K."}, "notes": ["BoltzTraP2 interpolated the bands from 774 k-points that symmetry leaves distinct, and misses further points near the edges by about 3 meV.", "Each mass is that of one parabolic band with as many holes and the same conductivity or Seebeck coefficient. Those are of the holes alone, and count the undoped crystal's own among them.", "The values without an axis are for grains of all orientations side by side.", "While one sign of carrier conducts, the coefficient depends on how the relaxation time changes with energy, and not on its length. The second set of values has scattering in proportion to the density of states, which in doped crystals missed measurements by more, nearly always falling short, and sometimes had the wrong sign. Among undoped semimetals it had the measured sign in CoSi, NbP, NbAs, TaAs and ScAs, but on r²SCAN's bands not in Fe₂VAl.", "Doping only moves the Fermi level in the static crystal's bands, which is crude at 10²¹ per cm³. Phonon drag and polarons are left out, and whether the crystal can be so doped or so heated isn't calculated."], "caution": "Some of these results are doubtful; see the notes after them.", "values": {"net_doping_per_cm3": [1e+18, 1e+19, 1e+20, 1e+21], "seebeck_coefficient_microvolt_per_K": {"300 K": [-4, -4, -4, -5], "600 K": [-7, -7, -7, -5], "900 K": [-8, -8, -7, -3]}, "seebeck_coefficient_with_scattering_by_density_of_states_microvolt_per_K": {"300 K": [-2, -2, -2, -4], "600 K": [-6, -6, -6, -9], "900 K": [-10, -10, -10, -13]}, "seebeck_coefficient_by_axis_microvolt_per_K": {"a": {"300 K": [4, 4, 4, 1], "600 K": [5, 5, 5, 3], "900 K": [5, 5, 5, 5]}, "b": {"300 K": [-14, -14, -14, -15], "600 K": [-25, -25, -25, -22], "900 K": [-29, -29, -28, -22]}, "c": {"300 K": [5, 5, 5, 3], "600 K": [9, 9, 9, 9], "900 K": [13, 13, 14, 14]}}, "conductivity_over_relaxation_time_1e18_per_ohm_m_s": {"300 K": [92, 92, 92, 88], "600 K": [92, 92, 92, 89], "900 K": [93, 93, 93, 91]}, "conductivity_over_relaxation_time_by_axis_1e18_per_ohm_m_s": {"a": {"300 K": [59, 59, 60, 61], "600 K": [59, 59, 59, 60], "900 K": [59, 59, 59, 60]}, "b": {"300 K": [130, 130, 120, 110], "600 K": [130, 130, 120, 110], "900 K": [130, 130, 130, 120]}, "c": {"300 K": [90, 91, 91, 94], "600 K": [90, 91, 91, 94], "900 K": [91, 91, 91, 95]}}, "undoped_seebeck_coefficient_microvolt_per_K": {"300 K": -4, "600 K": -7, "900 K": -8}, "undoped_seebeck_coefficient_with_scattering_by_density_of_states_microvolt_per_K": {"300 K": -2, "600 K": -6, "900 K": -10}, "undoped_seebeck_coefficient_by_axis_microvolt_per_K": {"a": {"300 K": 4, "600 K": 5, "900 K": 5}, "b": {"300 K": -14, "600 K": -25, "900 K": -29}, "c": {"300 K": 5, "600 K": 9, "900 K": 13}}, "undoped_conductivity_over_relaxation_time_1e18_per_ohm_m_s": {"300 K": 92, "600 K": 92, "900 K": 93}, "undoped_conductivity_over_relaxation_time_by_axis_1e18_per_ohm_m_s": {"a": {"300 K": 59, "600 K": 59, "900 K": 59}, "b": {"300 K": 130, "600 K": 130, "900 K": 130}, "c": {"300 K": 90, "600 K": 90, "900 K": 91}}, "undoped_carriers_of_each_sign_per_cm3": {"300 K": 1.2e+21, "600 K": 1.2e+21, "900 K": 1.4e+21}, "fermi_level_below_the_valence_band_top_eV": {"300 K": [0.37, 0.37, 0.38, 0.44], "600 K": [0.37, 0.37, 0.38, 0.44], "900 K": [0.37, 0.37, 0.38, 0.44]}, "conductivity_mass_in_electron_masses": {"300 K": [0.78, 0.78, 0.79, 0.89], "600 K": [0.82, 0.82, 0.83, 0.94], "900 K": [0.9, 0.9, 0.91, 1.0]}, "seebeck_mass_in_electron_masses": {"300 K": [0.9, 0.9, 0.9, 0.88], "600 K": [0.94, 0.94, 0.94, 0.98], "900 K": [1.0, 1.0, 1.0, 1.1]}, "overlap_of_these_bands_eV": 0.71}, "structure": {"cell": {"a": 6.08, "b": 3.568, "c": 6.877}, "sites": [["Ta", "4c", 0.0206, 0.25, 0.1769], ["Fe", "4c", 0.141, 0.25, 0.5636], ["P", "4c", 0.278, 0.25, 0.8817]], "relaxed_in": "r²SCAN", "starting_structure": "a calculated one from the Materials Project"}, "ground_state": {"method": "r²SCAN", "program": "dft", "energy_above_hull_meV_per_atom": 0, "magnetic_order": "none"}, "notes_on_the_results": {"notes": ["The bands are r²SCAN's, corrected by a fit to HSE06's own levels at 66 k-points. Near the edges the fit misses a point that is left out of it by about 26 meV, on average.", "The bands have an overlap of 0.71 eV, against an overlap of 0.49 eV in r²SCAN with spin–orbit coupling. A narrow gap or an overlap can change much with the method, and these results with it. HSE06 was made self-consistent on a thin k-mesh, which can widen a narrow gap by about 0.05 eV.", "Within 0.3 eV of their top, the valence bands have maxima at a point near k = (0, 0.11, 0) (2 valleys). Here k is in the reciprocal axes of the conventional cell. Valleys with a barrier of under 15 meV between them count as one.", "If the real crystal has a gap, even HSE06 may leave it too narrow or closed, since the structure was relaxed without one, which can move the bonds that set it.", "The undoped crystal's own electrons and holes change the coefficient by 10 μV/K or more up to 10²¹ per cm³ at 300 K, up to 10²¹ at 600 K and up to 10²¹ at 900 K, and the second set's often at heavier doping and lower temperature too. Those values, of which some even have their sign reversed, hang on the overlap, and on giving electrons and holes the same relaxation time.", "The undoped values hang on the overlap, and the coefficient above all on the assumption that electrons and holes have the same relaxation time.", "No doping that was calculated gives the coefficient the carriers' own sign, so they have no power factor."]}, "run_times": {"this_property": ["r²SCAN+SOC single point with band energies, 14 runs (12 atoms, 360 k-points): from 20 s (bands at 12 k-points) to 41 s (bands at 86 k-points) on 16 vCPUs (AMD EPYC), summing to 7.6 min.", "Gaussian-process model of a hybrid's correction to the bands, 5 runs: 2 to 3 s each on 4 vCPUs (Intel Xeon), summing to 14 s.", "HSE06+SOC single point with band energies, 5 runs (12 atoms, 45 k-points, light settings): from 6.9 min (bands at 9 k-points) to 10 min (bands at 12 k-points) on 16 vCPUs (AMD EPYC), summing to 43 min.", "BoltzTraP2, band interpolation and Boltzmann transport (12 atoms, 14 bands, 774 irreducible k-points): 27 s on 4 vCPUs (Intel Xeon).", "BoltzTraP2, band interpolation and search for valleys (12 atoms, 14 bands, 774 irreducible k-points): 21 s on 4 vCPUs (Intel Xeon).", "Together these used 14 vCPU-hours."]}}